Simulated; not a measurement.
{"formula": "NiAuSe4", "space_group": "P2/m", "property": "band gap", "method": {"name": "HSE06, without phonons or spin–orbit coupling", "program": "dft", "known_error": "In our tests HSE06 left no gap in two magnets that are measured to have one of about 1 eV or more."}, "notes": ["The calculation keeps the crystal's symmetry, so it could miss a gap that needs orbitals or charges to order, or atoms to pair.", "The remaining notes are on the crystal's structure and ground state.", "Without a U, r²SCAN can turn an insulating sulfide or selenide with moments into a metal, as r²SCAN did GaV₄S₈ in our tests, though most such metals had no gap in HSE06 either.", "r²SCAN can give a metal moments that are too large, or that the real one lacks, and can choose the wrong order."], "structure": {"cell": {"a": 4.894, "b": 3.691, "c": 7.164, "beta": 88.73}, "sites": [["Ni", "1a", 0, 0, 0], ["Au", "1f", 0, 0.5, 0.5], ["Se", "2m", 0.208, 0, 0.6848], ["Se", "2n", 0.3025, 0.5, 0.0987]], "relaxed_in": "r²SCAN", "starting_structure": "a calculated one from the Alexandria database"}, "values": {"band_gap_eV": 0.0}, "ground_state": {"method": "r²SCAN", "program": "dft", "energy_above_hull_meV_per_atom": 11, "band_gap_eV": 0.0, "band_gap_with_spin_orbit_eV": 0.0, "magnetic_order": "ferromagnetic"}, "notes_on_the_results": {"notes": ["It isn't counted as a half-metal in HSE06: the minority spin has a gap of 0.61 eV, but the Fermi level lies at or beyond its lower edge."]}, "run_times": {"this_property": ["HSE06 single point with band energies, 2 runs (6 atoms, 120 k-points, bands at 9 k-points, spin-polarised): 56 to 57 s each on 16 vCPUs (AMD EPYC).", "PBEsol+U single point, 6 runs (6 atoms, 18 k-points, spin-polarised): 6 s each on 4 vCPUs (AMD EPYC), summing to 36 s.", "PBEsol+U search for the lowest filling of the orbitals (6 atoms, 18 k-points, spin-polarised, light settings): 7 s on 4 vCPUs (AMD EPYC).", "Together these used 33 vCPU-minutes."]}}